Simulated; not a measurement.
{"formula": "NbSbO4", "space_group": "Pnna", "property": "refractive index and optical absorption", "method": {"name": "r²SCAN by independent particles, moved to HSE06's gap, without excitons, local fields, phonons or spin–orbit coupling", "program": "dft", "known_error": "In our tests on 54 crystals with direct gaps over 1.2 eV, it missed the refractive index measured below the gap by 3% on average, while Abbe numbers were about a quarter too high, and absorption near the edge was often only half the measured."}, "notes": ["If p, d or f levels of Sb form a band edge, spin–orbit coupling mixes them, which can brighten a weak or forbidden transition, though not one that parity forbids.", "The onsets share the error of HSE06's gap. In our tests on 25 oxides of early transition metals to which it gave 2 to 4 eV, HSE06 missed the measured gap, mostly an edge of absorption, by 0.4 eV on average, and was usually too wide.", "The remaining notes are on the crystal's structure and ground state.", "The gap in r²SCAN is typically 20 to 30% too narrow, by our tests."], "values": {"refractive_index_at_long_wavelengths": 2.29, "electronic_permittivity": 5.26, "refractive_index_at_589_nm": 2.39, "refractive_index_at_589_nm_by_polarisation": {"along a": 2.43, "along b": 2.36, "along c": 2.37}, "birefringence_at_long_wavelengths": 0.064, "birefringence_at_589_nm": 0.065, "abbe_number": 18, "onset_of_direct_absorption_at_1_per_μm_eV": 3.81, "onset_above_band_gap_eV": 0.25, "onset_of_direct_absorption_at_10_per_μm_eV": 4.05, "direct_absorption_at_589_nm_per_μm": 0, "efficiency_of_an_ideal_solar_cell_0.5_μm_thick_by_direct_absorption_percent": 0.3}, "measured": ["Measured on SbNbO4 (stibiocolumbite, Pna21): refractive index 2.42 (at 589 nm, least principal value).", "Measured on SbNbO4 (stibiocolumbite, Pna21): refractive index 2.4588 (single crystal, at 589 nm, greatest principal value).", "Measured on SbNbO4 (stibiocolumbite, Pna21): refractive index 2.3977 (single crystal, at 589 nm, least principal value).", "Measured on SbNbO4 (stibiocolumbite, Pna21): refractive index 2.419 (at 589 nm, middle principal value, natural mineral, may contain Ta).", "Measured on SbNbO4 (stibiocolumbite, Pna21): refractive index 2.3977 (at 589 nm, least principal value, natural mineral, may contain Ta).", "Measured on SbNbO4 (stibiocolumbite, Pna21): refractive index 2.4588 (at 589 nm, greatest principal value, natural mineral, may contain Ta).", "Measured on SbNbO4 (stibiocolumbite, Pna21): refractive index 2.44 (at 589 nm, middle principal value)."], "structure": {"cell": {"a": 5.585, "b": 11.889, "c": 4.994}, "sites": [["Nb", "4d", 0.1358, 0.25, 0.25], ["Sb", "4c", 0.25, 0, 0.6929], ["O", "8e", 0.0792, 0.0949, 0.4175], ["O", "8e", 0.1537, 0.6991, 0.5078]], "relaxed_in": "r²SCAN", "starting_structure": "a calculated one from the Materials Project"}, "ground_state": {"method": "r²SCAN", "program": "dft", "energy_above_hull_meV_per_atom": 0, "magnetic_order": "none"}, "notes_on_the_results": {"notes": ["Every transition is moved up by 0.71 eV, which makes the least direct gap 3.74 eV, as in HSE06. The band gap in HSE06 is 3.56 eV, and without phonons nothing is absorbed between the two.", "The transition across r²SCAN's least direct gap, at Γ, is forbidden or nearly so: its Kane energy 2|p|²/m is under 0.01 eV. The first transition at that point whose mean Kane energy is 1 eV or more lies 1.00 eV higher.", "The polarisations' onsets lie close together: their spread, from where one reaches 1 per μm to where all do, is 0.08 eV.", "Up to 11 eV, the mean ε₂, smoothed, has a peak of 8.7 at 5.8 eV."]}, "run_times": {"this_property": ["HSE06 single point with band energies (24 atoms, 24 k-points, bands at 6 k-points): 36 s on 16 vCPUs (AMD EPYC).", "r²SCAN single point with independent-particle optics, 2 runs (24 atoms, 60 k-points): 24 s (1 k-point for the optics, 58 empty bands) and 6.1 min (92 empty bands) on 4 vCPUs (AMD EPYC).", "Together these used 35 vCPU-minutes."]}}